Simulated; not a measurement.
{"series": "The cleavage of MnP-type IrSi", "what_changes": "the plane", "about": "These values are gathered from the members' own records, and the series may have further members that aren't given here. A pair of members is compared in the methods that have both. The methods disagree on it if two put it in opposite orders, each by more than any stated margin, and it's otherwise too close to tell if one is within that margin. Signs are counted likewise. A percentage is null where the mean size is within the margin. Agreement between methods doesn't show that they're right.", "quantities": [{"quantity": "the lowest relaxed work of separation, in J/m²", "methods_and_checks": ["The work of separation is the energy to part the crystal at a cut, per unit area, and so is the sum of the two new faces' energies. The rigid one moves the two sides apart with no atom relaxed, and the traction is its slope with the opening. r²SCAN relaxed a member in VASP 6.6.1 (a patched build), and any other functional is a single point on its structures, strained to its own lattice but for HSE06 and r²SCAN+rVV10. The main method missed its check against published measurements, most of them taken from abstracts or at second hand: Griffith's toughness was off by 64% (1.3 MPa√m) at the median of 12 measured planes of metallic crystals, and too low in 9, as plastic flow adds to the real one, and the order was right in 60% of the pairs whose measurements differ by over 30%. The plane of lowest toughness was one that is seen to cleave most readily in 36 of 47 crystals."], "members": [{"member": "(0 0 1)", "note": "From either of two starts, a single point for PBEsol's value kept under half the moments of the state that it repeats, so it may be another magnetic state's. From either of two starts, a single point for RPBE's value kept under half the moments of the state that it repeats, so it may be another magnetic state's. r²SCAN gave the host's atoms at the faces moments of up to 0.13 μB, though the crystal isn't a magnet. It tends to overstate metals' magnetism.", "r2SCAN": 4.31, "PBEsol": 4.57, "RPBE": 3.55, "r2SCAN+rVV10": 4.94}, {"member": "(1 0 0)", "r2SCAN": 5.23, "PBEsol": 5.45, "RPBE": 4.37, "r2SCAN+rVV10": 5.85}, {"member": "(1 0 1)", "r2SCAN": 4.0, "PBEsol": 4.12, "RPBE": 3.3, "r2SCAN+rVV10": 4.6}, {"member": "(0 1 0)", "note": "No wider cell was searched. From either of two starts, a single point for PBEsol's value kept under half the moments of the state that it repeats, so it may be another magnetic state's. From either of two starts, a single point for RPBE's value kept under half the moments of the state that it repeats, so it may be another magnetic state's. r²SCAN gave the host's atoms at the faces moments of up to 0.25 μB, though the crystal isn't a magnet. It tends to overstate metals' magnetism.", "r2SCAN": 4.13, "PBEsol": 4.34, "RPBE": 3.4, "r2SCAN+rVV10": 4.76}], "agreement": {"margin": 0.03, "all methods": {"on_each_member's_sign": {"agree": 4, "disagree": 0}, "on_each_pair's_order": {"agree": 6, "disagree": 0}}, "PBEsol against r2SCAN": {"on_each_member's_sign": {"agree": 4, "disagree": 0}, "on_each_pair's_order": {"agree": 6, "disagree": 0}, "mean_difference": 0.203, "mean_absolute_difference_as_percent_of_the_mean_size": 4.6, "mean_absolute_difference_in_changes_between_members_as_percent_of_their_mean_size": 11.1}, "RPBE against r2SCAN": {"on_each_member's_sign": {"agree": 4, "disagree": 0}, "on_each_pair's_order": {"agree": 6, "disagree": 0}, "mean_difference": -0.763, "mean_absolute_difference_as_percent_of_the_mean_size": 17.3, "mean_absolute_difference_in_changes_between_members_as_percent_of_their_mean_size": 13.2}, "r2SCAN+rVV10 against r2SCAN": {"on_each_member's_sign": {"agree": 4, "disagree": 0}, "on_each_pair's_order": {"agree": 6, "disagree": 0}, "mean_difference": 0.62, "mean_absolute_difference_as_percent_of_the_mean_size": 14.0, "mean_absolute_difference_in_changes_between_members_as_percent_of_their_mean_size": 2.6}}}, {"quantity": "the rigid work of separation, in J/m²", "methods_and_checks": ["The work of separation is the energy to part the crystal at a cut, per unit area, and so is the sum of the two new faces' energies. The rigid one moves the two sides apart with no atom relaxed, and the traction is its slope with the opening. r²SCAN relaxed a member in VASP 6.6.1 (a patched build), and any other functional is a single point on its structures, strained to its own lattice but for HSE06 and r²SCAN+rVV10. The main method missed its check against published measurements, most of them taken from abstracts or at second hand: Griffith's toughness was off by 64% (1.3 MPa√m) at the median of 12 measured planes of metallic crystals, and too low in 9, as plastic flow adds to the real one, and the order was right in 60% of the pairs whose measurements differ by over 30%. The plane of lowest toughness was one that is seen to cleave most readily in 36 of 47 crystals."], "members": [{"member": "(0 0 1)", "note": "From either of two starts, a single point for PBEsol's value kept under half the moments of the state that it repeats, so it may be another magnetic state's. From either of two starts, a single point for RPBE's value kept under half the moments of the state that it repeats, so it may be another magnetic state's. r²SCAN gave the host's atoms at the faces moments of up to 0.13 μB, though the crystal isn't a magnet. It tends to overstate metals' magnetism.", "r2SCAN": 5.22, "PBEsol": 5.36, "RPBE": 4.34, "r2SCAN+rVV10": 5.85}, {"member": "(1 0 0)", "r2SCAN": 5.73, "PBEsol": 5.85, "RPBE": 4.78, "r2SCAN+rVV10": 6.36}, {"member": "(1 0 1)", "r2SCAN": 4.76, "PBEsol": 4.87, "RPBE": 3.98, "r2SCAN+rVV10": 5.37}, {"member": "(0 1 0)", "note": "No wider cell was searched. From either of two starts, a single point for PBEsol's value kept under half the moments of the state that it repeats, so it may be another magnetic state's. From either of two starts, a single point for RPBE's value kept under half the moments of the state that it repeats, so it may be another magnetic state's. r²SCAN gave the host's atoms at the faces moments of up to 0.25 μB, though the crystal isn't a magnet. It tends to overstate metals' magnetism.", "r2SCAN": 4.67, "PBEsol": 4.84, "RPBE": 3.87, "r2SCAN+rVV10": 5.3}], "agreement": {"margin": 0.03, "all methods": {"on_each_member's_sign": {"agree": 4, "disagree": 0}, "on_each_pair's_order": {"agree": 5, "disagree": 0, "too_close_to_tell": 1}}, "PBEsol against r2SCAN": {"on_each_member's_sign": {"agree": 4, "disagree": 0}, "on_each_pair's_order": {"agree": 5, "disagree": 0, "too_close_to_tell": 1}, "mean_difference": 0.135, "mean_absolute_difference_as_percent_of_the_mean_size": 2.6, "mean_absolute_difference_in_changes_between_members_as_percent_of_their_mean_size": 5.5}, "RPBE against r2SCAN": {"on_each_member's_sign": {"agree": 4, "disagree": 0}, "on_each_pair's_order": {"agree": 6, "disagree": 0}, "mean_difference": -0.852, "mean_absolute_difference_as_percent_of_the_mean_size": 16.7, "mean_absolute_difference_in_changes_between_members_as_percent_of_their_mean_size": 16.2}, "r2SCAN+rVV10 against r2SCAN": {"on_each_member's_sign": {"agree": 4, "disagree": 0}, "on_each_pair's_order": {"agree": 6, "disagree": 0}, "mean_difference": 0.625, "mean_absolute_difference_as_percent_of_the_mean_size": 12.3, "mean_absolute_difference_in_changes_between_members_as_percent_of_their_mean_size": 1.6}}}, {"quantity": "the peak of the rigid traction, in GPa", "methods_and_checks": ["The work of separation is the energy to part the crystal at a cut, per unit area, and so is the sum of the two new faces' energies. The rigid one moves the two sides apart with no atom relaxed, and the traction is its slope with the opening. r²SCAN relaxed a member in VASP 6.6.1 (a patched build), and any other functional is a single point on its structures, strained to its own lattice but for HSE06 and r²SCAN+rVV10. The main method missed its check against published measurements, most of them taken from abstracts or at second hand: Griffith's toughness was off by 64% (1.3 MPa√m) at the median of 12 measured planes of metallic crystals, and too low in 9, as plastic flow adds to the real one, and the order was right in 60% of the pairs whose measurements differ by over 30%. The plane of lowest toughness was one that is seen to cleave most readily in 36 of 47 crystals."], "members": [{"member": "(0 0 1)", "note": "From either of two starts, a single point for PBEsol's value kept under half the moments of the state that it repeats, so it may be another magnetic state's. From either of two starts, a single point for RPBE's value kept under half the moments of the state that it repeats, so it may be another magnetic state's. r²SCAN gave the host's atoms at the faces moments of up to 0.13 μB, though the crystal isn't a magnet. It tends to overstate metals' magnetism.", "r2SCAN": 36.2, "PBEsol": 36.6, "RPBE": 31.8, "r2SCAN+rVV10": 37.6}, {"member": "(1 0 0)", "r2SCAN": 44.3, "PBEsol": 44.5, "RPBE": 38.9, "r2SCAN+rVV10": 45.7}, {"member": "(1 0 1)", "r2SCAN": 36.6, "PBEsol": 36.6, "RPBE": 32.1, "r2SCAN+rVV10": 37.9}, {"member": "(0 1 0)", "note": "No wider cell was searched. From either of two starts, a single point for PBEsol's value kept under half the moments of the state that it repeats, so it may be another magnetic state's. From either of two starts, a single point for RPBE's value kept under half the moments of the state that it repeats, so it may be another magnetic state's. r²SCAN gave the host's atoms at the faces moments of up to 0.25 μB, though the crystal isn't a magnet. It tends to overstate metals' magnetism.", "r2SCAN": 29.9, "PBEsol": 30.7, "RPBE": 26.5, "r2SCAN+rVV10": 31.4}], "agreement": {"margin": 0.3, "all methods": {"on_each_member's_sign": {"agree": 4, "disagree": 0}, "on_each_pair's_order": {"agree": 5, "disagree": 0, "too_close_to_tell": 1}}, "PBEsol against r2SCAN": {"on_each_member's_sign": {"agree": 4, "disagree": 0}, "on_each_pair's_order": {"agree": 5, "disagree": 0, "too_close_to_tell": 1}, "mean_difference": 0.35, "mean_absolute_difference_as_percent_of_the_mean_size": 1.0, "mean_absolute_difference_in_changes_between_members_as_percent_of_their_mean_size": 6.0}, "RPBE against r2SCAN": {"on_each_member's_sign": {"agree": 4, "disagree": 0}, "on_each_pair's_order": {"agree": 5, "disagree": 0, "too_close_to_tell": 1}, "mean_difference": -4.42, "mean_absolute_difference_as_percent_of_the_mean_size": 12.0, "mean_absolute_difference_in_changes_between_members_as_percent_of_their_mean_size": 14.0}, "r2SCAN+rVV10 against r2SCAN": {"on_each_member's_sign": {"agree": 4, "disagree": 0}, "on_each_pair's_order": {"agree": 5, "disagree": 0, "too_close_to_tell": 1}, "mean_difference": 1.4, "mean_absolute_difference_as_percent_of_the_mean_size": 3.8, "mean_absolute_difference_in_changes_between_members_as_percent_of_their_mean_size": 1.4}}}, {"quantity": "Griffith's toughness at its least, in MPa√m", "methods_and_checks": ["The work of separation is the energy to part the crystal at a cut, per unit area, and so is the sum of the two new faces' energies. The rigid one moves the two sides apart with no atom relaxed, and the traction is its slope with the opening. r²SCAN relaxed a member in VASP 6.6.1 (a patched build), and any other functional is a single point on its structures, strained to its own lattice but for HSE06 and r²SCAN+rVV10. The main method missed its check against published measurements, most of them taken from abstracts or at second hand: Griffith's toughness was off by 64% (1.3 MPa√m) at the median of 12 measured planes of metallic crystals, and too low in 9, as plastic flow adds to the real one, and the order was right in 60% of the pairs whose measurements differ by over 30%. The plane of lowest toughness was one that is seen to cleave most readily in 36 of 47 crystals."], "members": [{"member": "(0 0 1)", "note": "From either of two starts, a single point for PBEsol's value kept under half the moments of the state that it repeats, so it may be another magnetic state's. From either of two starts, a single point for RPBE's value kept under half the moments of the state that it repeats, so it may be another magnetic state's. r²SCAN gave the host's atoms at the faces moments of up to 0.13 μB, though the crystal isn't a magnet. It tends to overstate metals' magnetism.", "r2SCAN": 1.07}, {"member": "(1 0 0)", "r2SCAN": 1.33}, {"member": "(1 0 1)", "r2SCAN": 1.07}, {"member": "(0 1 0)", "note": "No wider cell was searched. From either of two starts, a single point for PBEsol's value kept under half the moments of the state that it repeats, so it may be another magnetic state's. From either of two starts, a single point for RPBE's value kept under half the moments of the state that it repeats, so it may be another magnetic state's. r²SCAN gave the host's atoms at the faces moments of up to 0.25 μB, though the crystal isn't a magnet. It tends to overstate metals' magnetism.", "r2SCAN": 0.91}]}]}